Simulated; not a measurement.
{"step": "Al(CH3CH(CH2)CH3)(acac)* → Al(CH3CH(CH2)CH3)* + acac*", "abbreviations": {"CH3CH(CH2)CH3": "isobutyl, C4H9", "acac": "acetylacetonate, C5H7O2"}, "face": "CoAl(110)", "about": "Part of a network of reactions for the thermal atomic layer deposition of CoAl on itself. The slab was cut from the crystal at rev-vdW-DF2's lattice (a = 2.839 Å), and is 6.2 Å thick, with its lowest 50% of atoms held and Al and Co outermost. It's the face that NiAl and RhAl have lowest in rev-vdW-DF2, and its surface energy is 5% above that of CoAl's own lowest, (210), at the middle of the film's range of chemical potentials. In rev-vdW-DF2's tests of this slab with Cl, CO and an adatom, a finer k-mesh than the energies' moved an energy of adsorption by up to 0.02 eV (0.8%), a wider cell (where the site was the same) by 0.006 eV (0.3%), and more held layers by 0.04 eV (1.9%), where the percentages are of those energies' mean size. The clean slab has no moment in rev-vdW-DF2, but r²SCAN+rVV10 has a magnetic state that is 41 meV an atom lower, which isn't used.", "method": "Plane-wave PAW DFT in our DFT code. rev-vdW-DF2 made the structures and vibrations, from starts that learned potentials proposed, and r²SCAN+rVV10, optB88-vdW and RPBE are single points on those structures. optB88-vdW is close kin to rev-vdW-DF2, so their agreement shows little, and RPBE has no dispersion, so it binds large fragments too weakly. A star marks what is adsorbed. Each fragment is alone in its cell on a clean face, where a film that grows is crowded and rough. Energies are electronic, with no zero-point energy unless they say so. The slab is Al56Co56, with its lowest 56 atoms held, in a cell of 1.60 nm² by 27.5 Å, with a dipole correction. Its k-mesh is 2×2 shifted for structures and 2×2 shifted for energies, which are extrapolated from a Gaussian smearing of 0.2 eV. Each energy had a search for lower electronic states. rev-vdW-DF2's also tested for a magnet, and the other methods have spin only where it found one. Wavenumbers are with the slab held still, so by the reduced mass the stretch of a bond to one of its atoms is too low, by up to about half where that atom is much the lighter. Reactants and products are each at their lowest found, and apart, from runs that aren't among those timed here. Atoms count as bonded within 1.22 times the sum of their covalent radii plus 0.1 Å, and hollows of different stacking aren't told apart.", "search": "The learned potential PET-MAD began 32 scans, and refined the lowest, which it also tried at 24 other places. Another learned potential climbed from 32 copies of the lowest tops. DFT tried 4 of the lowest paths, and a lower one may exist. Moves between sites and conformers are taken to be faster than the step. One calculator jumped between all these structures, which is the likely cause of any warning on its trajectory's energy.", "known_errors": ["Against 15 barriers of small molecules on Ru, Rh, Ir and NiAl, derived from measurements (three are those of functionals that match molecular beams, one of them RPBE), the mean absolute error was 0.41 eV (46% of the mean size) in rev-vdW-DF2, 0.50 (55%) in r²SCAN+rVV10, 0.35 (39%) in optB88-vdW and 0.16 (18%) in RPBE. On average rev-vdW-DF2 put the 7 from the gas 0.56 eV (77%) too low, the 5 splittings on the surface 0.29 eV (31%) too low and the 3 recombinations 0.28 eV (22%) too high. In rev-vdW-DF2, 29 differences between them of over 0.2 eV (0.87 on average) were 58% off, and 86% had the right sign. So rev-vdW-DF2 missed our pass mark (0.2 eV and 25%, with differences under 50% off and 85% right in sign). RPBE met it. Trends between faces are barely tested. No measured case had a halogen, a precursor or a large ligand, or was on Mo or a silicide.", "In all 26 whole reactions that were checked against tabulated enthalpies (of metal halides, carbonyls and RuO₄), all four methods put the way from the gaseous precursor to the film too far uphill, by a mean 1.6 to 1.9 eV a molecule (47% to 57% of the mean size). Their spread doesn't show this error, and how it's shared among the steps is unknown.", "A random 162 steps were searched again on PET-MAD alone, about three times as hard and from another seed. In rev-vdW-DF2 its top was over 0.1 eV lower (about 14% of a typical barrier) in 24, and that much higher in 11. Only 10 of the lower ones were converged saddles that lead to the products, and those were at most 0.5 eV lower.", "As a test of the program alone, VASP made r²SCAN+rVV10 single points on the same structures for 1099 steps of smaller fragments without spin. Its barriers differed from our DFT code's by a mean 0.004 eV (0.6% of their mean size), and by at most 0.03."], "outcome": "The top is a saddle that was converged on DFT's forces, with a negative curvature along its mode. DFT relaxations from its two sides gave the structures before and after it. Those could stop at 0.05 eV/Å, so either may be a shelf and no true minimum. It's the highest point of a path of several stages, not all of which DFT followed.", "top_above_the_reactants_eV": {"rev-vdW-DF2": 0.83, "r²SCAN+rVV10": 0.86, "optB88-vdW": 0.91, "RPBE": 0.85, "range": "0.08 eV, 9% of their mean size (0.08 eV without RPBE)"}, "reaction_energy_eV": {"rev-vdW-DF2": 0.56, "r²SCAN+rVV10": 0.42, "optB88-vdW": 0.69, "RPBE": 0.37, "range": "0.32 eV, 63% of their mean size (0.27 eV without RPBE)", "signs": "agree"}, "rates": {"about": "By transition-state theory, at kT/h over the highest in free energy of the top and the two sides, with no tunnelling, diffusion or count of equivalent paths. Where two fragments meet, a constant is per site, and is to be multiplied by both coverages. The adsorbate's atoms vibrate harmonically on a rigid slab, with imaginary modes and those under 50 cm⁻¹ raised to that, which understates the entropy of what is loosely bound.", "°C": [200, 300, 400], "forward": {"rev-vdW-DF2_zero_point_change_to_the_top_eV": -0.03, "rev-vdW-DF2_prefactor_over_the_top_at_300_°C_per_s": "2.2e+13", "log10_rate_constant_per_s": {"rev-vdW-DF2": [4.8, 6.3, 7.4], "r²SCAN+rVV10": [4.4, 6.1, 7.2], "optB88-vdW": [3.9, 5.6, 6.8], "RPBE": [4.6, 6.2, 7.3], "range": [0.9, 0.7, 0.6], "range_without_RPBE": [0.9, 0.7, 0.6]}}, "backward": {"rev-vdW-DF2_zero_point_change_to_the_top_eV": -0.01, "rev-vdW-DF2_prefactor_over_the_top_at_300_°C_per_s": "5.8e+12", "log10_rate_constant_per_s": {"rev-vdW-DF2": [9.9, 10.5, 10.8], "r²SCAN+rVV10": [8.2, 9.0, 9.6], "optB88-vdW": [10.5, 10.9, 11.2], "RPBE": [7.8, 8.7, 9.3], "range": [2.7, 2.2, 1.9], "range_without_RPBE": [2.3, 1.9, 1.6]}}}, "in_rev-vdW-DF2": {"apart": {"Al(CH3CH(CH2)CH3)(acac)*": "Al to 2 Al and 1 Co; C to 1 Co (×2); O to 1 Al (×2); C to 1 Al and 1 Co", "Al(CH3CH(CH2)CH3)*": "Al to 2 Al and 2 Co", "acac*": "C to 1 Co (×2); O to 1 Al and 1 Co (×2); C to 1 Al and 1 Co"}, "along_the_path": {"before": {"eV_against_the_top_on_the_structures_mesh": -0.47, "parting_Al1–O28_Å": 1.88, "bonded": "Al to 2 Al and 1 Co; C to 1 Co (×3); O to 2 Al and 1 Co; O to 1 Al"}, "top": {"eV_against_the_top_on_the_structures_mesh": 0.0, "parting_Al1–O28_Å": 2.38, "bonded": "Al to 2 Al and 2 Co; C to 1 Co (×3); O to 2 Al and 1 Co; O to 2 Al"}, "after": {"eV_against_the_top_on_the_structures_mesh": -0.02, "parting_Al1–O28_Å": 2.79, "bonded": "Al to 2 Al and 2 Co; C to 1 Co (×3); O to 2 Al and 1 Co; O to 2 Al"}}, "at_the_top": {"bonds_to_the_slab_Å": {"Al1–Co(s)": [2.41, 2.44], "Al1–Al(s)": [2.7, 2.79], "C19–Co(s)": [1.99], "O20–Co(s)": [1.98], "O20–Al(s)": [2.02, 2.17], "C21–Co(s)": [2.11], "C23–Co(s)": [2.0], "O28–Al(s)": [2.0, 2.15]}, "own_bonds_Å": {"Al1–C2": 1.98, "C2–C5": 1.54, "C5–C7": 1.53, "C5–C11": 1.53, "C15–C19": 1.5, "C19–O20": 1.38, "C19–C21": 1.47, "C21–C23": 1.44, "C23–C24": 1.51, "Al1–O28": 2.38, "C23–O28": 1.44}, "bader_charge_e": -1.05, "bader_charges_e": {"Al1": 1.66, "C2": -0.68, "C5": 0.09, "C7": 0.01, "C11": 0.02, "C15": 0.03, "C19": 0.39, "O20": -1.29, "C21": -0.2, "C23": 0.29, "C24": 0.04, "O28": -1.37}, "work_function_eV": {"clean": 5.01, "with_it": 4.28}, "d_band_centre_of_the_bonded_atoms_when_clean_eV": -0.72, "largest_move_of_a_slab_atom_Å": 0.27, "wavenumbers_cm-1": "21 41 46 66 72 92 101 121 126 173 184 211 228 234 247 247 259 272 276 289 341 361 364 378 421 445 482 490 553 597 630 649 729 785 796 888 895 925 942 944 985 990 998 1002 1017 1054 1150 1156 1159 1178 1206 1221 1287 1316 1349 1350 1355 1365 1382 1387 1413 1417 1421 1422 1428 1437 1445 1451 2871 2900 2903 2906 2908 2908 2944 2968 2971 2975 2981 2993 2994 2998 3012 3016", "structure_Å": "Al1 0.00 0.00 1.78; C2 0.19 -0.13 3.75; H3 1.25 0.05 3.98; H4 -0.37 0.72 4.17; C5 -0.28 -1.45 4.40; H6 -0.13 -1.35 5.50; C7 0.57 -2.63 3.94; H8 0.44 -2.82 2.85; H9 1.64 -2.46 4.11; H10 0.28 -3.56 4.46; C11 -1.76 -1.70 4.16; H12 -2.10 -2.62 4.66; H13 -1.97 -1.82 3.08; H14 -2.38 -0.87 4.52; C15 -1.01 4.92 2.87; H16 -0.02 5.34 2.64; H17 -1.73 5.75 2.99; H18 -0.96 4.37 3.83; C19 -1.45 3.98 1.78; O20 -0.48 3.13 1.30; C21 -2.81 3.40 1.84; H22 -3.50 4.03 2.41; C23 -3.15 2.00 1.83; C24 -4.14 1.50 2.86; H25 -4.58 0.54 2.57; H26 -4.96 2.22 2.99; H27 -3.63 1.38 3.83; O28 -2.12 1.04 1.55; Al(s) -1.07 1.71 -0.01; Al(s) 1.30 -1.61 -0.08; Co(s) -1.00 -0.82 -0.25; Co(s) 1.21 0.84 -0.16; Co(s) -1.13 4.28 -0.17; Al(s) 1.27 3.32 0.02; Co(s) -3.54 2.68 -0.01; Al(s) -3.32 0.08 0.04"}}, "notes": ["Whatever has over nine atoms other than H is in a wider cell than the rest. Each energy is taken against its own cell's clean slab."], "doubts": ["Some of these results are doubtful; see the notes after them."], "notes_on_the_results": {"doubts": ["Al(CH3CH(CH2)CH3)(acac)* had the program's warning on its electronic state: unconfirmed nonmagnetic state.", "On a rigid slab the saddle has no imaginary mode, so its lowest one is left out of the rates."]}, "run_times": ["a search for a fragment's poses with the learned potential PET-MAD (140 atoms): 1,221 s on 16 vCPUs (AMD EPYC).", "a search for a step's saddles with the learned potential PET-MAD (140 atoms): 2,416 s on 16 vCPUs (AMD EPYC).", "rev-vdW-DF2 search for a saddle and its ends in our DFT code, with the learned potential PET-MAD choosing the steps, 2 runs (140 atoms): 1,956 to 3,570 s each on 16 vCPUs (AMD EPYC, Intel Xeon).", "rev-vdW-DF2 relaxation of a slab in our DFT code (112 atoms): 90 s on 16 vCPUs (AMD EPYC).", "rev-vdW-DF2 single point on a slab in our DFT code, with a search for lower electronic states, 3 runs (112 to 140 atoms): 52 to 2,088 s each on 16 vCPUs (AMD EPYC, Intel Xeon).", "r²SCAN+rVV10 single point on a slab in our DFT code, with a search for lower electronic states, 2 runs (112 to 140 atoms): 224 to 646 s each on 16 vCPUs (AMD EPYC, Intel Xeon).", "optB88-vdW single point on a slab in our DFT code, with a search for lower electronic states, 2 runs (112 to 140 atoms): 51 to 100 s each on 16 vCPUs (AMD EPYC, Intel Xeon).", "RPBE single point on a slab in our DFT code, with a search for lower electronic states, 2 runs (112 to 140 atoms): 48 to 81 s each on 16 vCPUs (AMD EPYC, Intel Xeon).", "searches for saddles and their ends with a learned potential, and not DFT (140 atoms): 35 s on one shared H100.", "rev-vdW-DF2 force constants of an adsorbate by finite differences in our DFT code, 5 runs (140 atoms): 907 to 4,142 s each on 16 vCPUs (AMD EPYC, Intel Xeon)."]}